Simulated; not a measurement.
{"step": "Al(CH3)2Cl* → Al(CH3)Cl* + CH3*", "covered_by": "iPr-amd*, 2 in the cell, or 1.1 a nm²", "abbreviations": {"iPr-amd": "N,N'-diisopropylacetamidinate, C8H17N2"}, "face": "θ-CuAl₂(001)", "about": "Part of a network of reactions for the thermal atomic layer deposition of CuAl2 on itself. The slab was cut from the crystal at rev-vdW-DF2's lattice (a = 6.044, c = 4.870 Å), and is 7.1 Å thick, with its lowest 55% of atoms held and Al outermost. In rev-vdW-DF2 it had the lowest surface energy of 29 endings of 9 low-index faces that aren't polar, each in its smallest cell, at chemical potentials midway between those of the film's equilibria with its two neighbouring solids. In rev-vdW-DF2's tests of this slab with Cl, CO and an adatom, a finer k-mesh than the energies' moved an energy of adsorption by up to 0.07 eV (5.8%), a wider cell (where the site was the same) by 0.02 eV (1.8%), and more held layers by 0.10 eV (8.0%), where the percentages are of those energies' mean size. The film is taken to be this form of the crystal, though it may grow in another, or be amorphous.", "method": "Plane-wave PAW DFT in our DFT code. rev-vdW-DF2 made the structures and vibrations, from starts that learned potentials proposed, and r²SCAN+rVV10, optB88-vdW and RPBE are single points on those structures. optB88-vdW is close kin to rev-vdW-DF2, so their agreement shows little. RPBE has no dispersion, so it binds large fragments too weakly, to the slab and to each other. A star marks what is adsorbed. Energies are electronic, with no zero-point energy unless they say so. PET-MAD ran with D3 dispersion. The slab is Al80Cu30, with its lowest 60 atoms held, in a cell of 1.83 nm² by 25 Å, with a dipole correction. Its k-mesh is 2×2 shifted for structures and 3×3 for energies, which are extrapolated from a Gaussian smearing of 0.2 eV. Each energy had a search for lower electronic states. rev-vdW-DF2's also tested for a magnet, and the other methods have spin only where it found one. In a bond or a structure the slab's atoms are marked (s) and the layer's (l), and z is from the slab's highest atom under the layer alone. Atoms count as bonded within 1.22 times the sum of their covalent radii plus 0.1 Å, and hollows of different stacking aren't told apart. Wavenumbers are with the slab held still, so by the reduced mass the stretch of a bond to one of its atoms is too low, by up to about half where that atom is much the lighter. The layer is held still too, so the stretch of a heavy atom's bond to one of its light atoms can be several times too low. The layer's copies are spectators, and whatever the equation names is added to them. Every structure has that same count, which stay whole on the slab but are arranged anew, and its energy is taken against the layer alone, as its own search arranged it, which needn't be the lowest way. What is added can squeeze the spectators into the rest of a small cell, which can cost more than on a wide face at this coverage. Only a metal atom that is added, bare or in a complex, may bond to spectators, and not if one of its ligands is their like. Any other bond to one counts as another species, and so as another step. Whether such a layer would form, or last at a process's temperature, isn't tested here. Each reactant and product is at its lowest found, in a cell of its own with the whole layer. But Al(CH3)2Cl* was sought by landing the free molecule, so a lower form may lie behind a barrier. A path may pass through such a form, and the values still count from the given one.", "the_layer_alone_in_rev-vdW-DF2": {"copies_by_their_bonds": {"N to 1 Al (×2)": 2}}, "search": "The learned potential PET-MAD began 18 scans and 40 guesses with the bonds half made, tried tops in 64 further arrangements of the spectators, and refined the lowest. DFT tried 3 of its lowest paths, and a lower one may exist. Moves between sites, of the spectators too, are taken to be faster than the step.", "known_errors": ["Against 15 barriers of small molecules on Ru, Rh, Ir and NiAl, derived from measurements (three are those of functionals that match molecular beams, one of them RPBE), the mean absolute error was 0.41 eV (46% of the mean size) in rev-vdW-DF2, 0.50 (55%) in r²SCAN+rVV10, 0.35 (39%) in optB88-vdW and 0.16 (18%) in RPBE. On average rev-vdW-DF2 put the 7 from the gas 0.56 eV (77%) too low, the 5 splittings on the surface 0.29 eV (31%) too low and the 3 recombinations 0.28 eV (22%) too high. In rev-vdW-DF2, 29 differences between them of over 0.2 eV (0.87 on average) were 58% off, and 86% had the right sign. So rev-vdW-DF2 missed our pass mark (0.2 eV and 25%, with differences under 50% off and 85% right in sign). RPBE met it. Trends between faces are barely tested. No measured case had a halogen, a precursor or a large ligand, or was on Mo or a silicide.", "In all 26 whole reactions that were checked against tabulated enthalpies (of metal halides, carbonyls and RuO₄), all four methods put the way from the gaseous precursor to the film too far uphill, by a mean 1.6 to 1.9 eV a molecule (47% to 57% of the mean size). Their spread doesn't show this error, and how it's shared among the steps is unknown.", "That check is of clean faces. Among spectators only two values were checked, water's binding among O on Ru and CO's barrier to burning among O on Rh (with 0.44 of a layer, against the measured 0.5), and the mean absolute error was 0.18 eV (20% of the mean size) in rev-vdW-DF2, 0.33 (37%) in r²SCAN+rVV10, 0.18 (21%) in optB88-vdW and 0.27 (30%) in RPBE. These are too few for a pass.", "A lower arrangement may exist. A fragment that is no step's reactant has seldom had such a start.", "Of 161 random states and tops on covered faces, a search twice as long from another seed found one lower by over 0.1 eV for 29 (18%), by 1.12 eV at most, and only a higher one for 25. It found one for 1 of the 2 that had none.", "In 14 random cases with no spin in the narrower cells, VASP's r²SCAN+rVV10 gave the saddles' heights over their two ends within 0.008 eV of this program's on average (1.0% of their mean size), and 0.04 eV at worst."], "outcome": "The top is a saddle that was converged on DFT's forces, with a negative curvature along its mode. DFT relaxations from its two sides gave the structures before and after it. Those could stop at 0.05 eV/Å, so either may be a shelf and no true minimum.", "top_above_the_reactants_eV": {"covered": {"rev-vdW-DF2": 0.47, "r²SCAN+rVV10": 0.43, "optB88-vdW": 0.54, "RPBE": 0.52, "range": "0.11 eV, 22% of their mean size (0.11 eV without RPBE)"}, "clean": {"rev-vdW-DF2": 0.34, "r²SCAN+rVV10": 0.31, "optB88-vdW": 0.4, "RPBE": 0.44}}, "top_above_the_free_molecule_eV": {"covered": {"rev-vdW-DF2": -0.89, "r²SCAN+rVV10": -1.05, "optB88-vdW": -0.95, "RPBE": 0.39, "range": "1.44 eV, 176% of their mean size (0.16 eV without RPBE)", "signs": "differ, but only by RPBE's"}, "clean": {"rev-vdW-DF2": -0.98, "r²SCAN+rVV10": -1.14, "optB88-vdW": -0.99, "RPBE": -0.13}}, "rise_of_the_top_from_the_clean_face_eV": {"rev-vdW-DF2": 0.1, "r²SCAN+rVV10": 0.08, "optB88-vdW": 0.04, "RPBE": 0.52, "range": "0.48 eV, 259% of their mean size (0.06 eV without RPBE)", "signs": "agree"}, "entrance": "PET-MAD pressed the molecule through the layer onto the slab and lifted it off in several ways, and DFT relaxed only the highest point of the lowest one or two, with the height of its centre held and springs that keep its bonds from stretching far, which can raise it. A point whose layer then moved by over 0.8 Å is passed over, so the easiest way in may be lower. It lay 4.3 Å from the slab, and at -0.31 eV against the free molecule in rev-vdW-DF2. So no clear barrier over the gas was seen, but the potential may hide one further in. The layer moved by up to 0.6 Å in that relaxation, so a point further in may lie higher.", "rates": {"about": "By transition-state theory, at kT/h over the highest in free energy of the top and the two sides, with no tunnelling, diffusion or count of equivalent paths. Where two fragments meet, a constant is per site, and is to be multiplied by both coverages. The adsorbate's atoms vibrate harmonically on a rigid slab, with imaginary modes and those under 50 cm⁻¹ raised to that, which understates the entropy of what is loosely bound. They leave out the layer's own vibrations and the entropy of its arrangements. The products apart have no energy here, so no rise to them is counted.", "°C": [200, 300, 400], "forward": {"rev-vdW-DF2_zero_point_change_to_the_top_eV": 0.01, "rev-vdW-DF2_prefactor_over_the_top_at_300_°C_per_s": "2.2e+11", "log10_rate_constant_per_s": {"rev-vdW-DF2": [6.2, 7.1, 7.7], "r²SCAN+rVV10": [6.7, 7.5, 8.0], "optB88-vdW": [5.6, 6.6, 7.3], "RPBE": [5.7, 6.7, 7.4], "range": [1.1, 0.9, 0.7], "range_without_RPBE": [1.1, 0.9, 0.7]}}, "from_the_gas": {"about": "Of an ideal gas that is trapped at every collision, and then either leaves or takes this step, on 15 sites a nm². It assumes a free way to where the path begins, which may be a ready hole in the layer, so the real chance may be orders of magnitude lower.", "collisions_per_site_and_s_at_10_Pa": [8400.0, 7600.0, 7000.0], "log10_chance_per_collision_if_the_way_in_is_free": {"rev-vdW-DF2": [0.0, 0.0, -0.2], "r²SCAN+rVV10": [0.0, 0.0, 0.0], "optB88-vdW": [0.0, 0.0, -0.1], "RPBE": [-10.8, -9.9, -9.2], "range": [10.8, 9.9, 9.2], "range_without_RPBE": [0.0, 0.0, 0.2]}}}, "in_rev-vdW-DF2": {"apart": {"Al(CH3)2Cl*": "Al to 2 Al; Cl to 1 Al", "CH3*": "C to 1 Al"}, "along_the_path": {"before": {"eV_against_the_top_on_the_structures_mesh": -0.1, "parting_Al1–C6_Å": 2.14, "bonded": "Al to 3 Al and 1 Cu; C to 1 Al; Cl to 1 Al"}, "top": {"eV_against_the_top_on_the_structures_mesh": 0.0, "parting_Al1–C6_Å": 2.73, "bonded": "Al to 4 Al and 1 Cu; C to 1 Al; Cl to 1 Al"}, "after": {"eV_against_the_top_on_the_structures_mesh": -0.03, "parting_Al1–C6_Å": 3.22, "bonded": "Al to 4 Al and 1 Cu; C to 1 Al; Cl to 1 Al"}}, "at_the_top": {"bonds_to_the_slab_Å": {"Al1–Cu(s)": [2.46], "Al1–Al(s)": [2.83, 2.84, 2.87, 3.03], "C6–Al(s)": [2.06], "Cl10–Al(s)": [2.5]}, "own_bonds_Å": {"Al1–C2": 1.99, "Al1–Cl10": 2.33}, "bader_charge_e": -0.62, "bader_charges_e": {"Al1": 1.73, "C2": -0.69, "C6": -0.74, "Cl10": -0.88}, "work_function_eV": {"the_layer_alone": 2.96, "with_it": 3.12}, "wavenumbers_cm-1": "90i 68 92 113 128 145 157 171 191 217 256 307 418 591 602 644 652 671 1150 1159 1381 1389 1396 1405 2889 2926 2979 3005 3016 3032", "to_the_nearest_spectators_Å": ["H3–H(l) 2.29", "H8–H(l) 3.00"], "structure_Å": "Al1 0.00 0.00 1.26; C2 1.28 -0.31 2.75; H3 1.95 -1.15 2.53; H4 0.73 -0.53 3.68; H5 1.90 0.58 2.92; C6 0.16 2.63 1.95; H7 1.23 2.57 2.21; H8 -0.13 3.70 2.00; H9 -0.44 2.12 2.71; Cl10 -2.13 0.09 2.21; Cu(s) -0.24 0.11 -1.18; Al(s) 2.25 0.35 -0.48; Al(s) -0.10 -2.32 -0.38; Al(s) -0.22 2.48 -0.07; Al(s) -2.63 -0.03 -0.24; H(l) 0.74 -3.03 3.01; H(l) -2.66 5.21 2.57"}}, "notes": ["Some of the clean face's values are from a cell of another width."], "run_times": ["a search for a fragment's layers with the learned potential PET-MAD (245 atoms): 4,345 s on 16 vCPUs (AMD EPYC).", "anneals by molecular dynamics, and relaxations with a learned potential, and not DFT (164 atoms): 120 s on one shared H100.", "relaxations with a learned potential, and not DFT (164 atoms): 2 s on one shared H100.", "rev-vdW-DF2 relaxation of a slab in our DFT code, 4 runs (164 atoms): 231 to 304 s each on 16 vCPUs (AMD EPYC).", "rev-vdW-DF2 single point on a slab in our DFT code, with a search for lower electronic states, 4 runs (164 to 174 atoms): 42 to 429 s each on 16 vCPUs (AMD EPYC, Intel Xeon).", "a search for a fragment's poses with the learned potential PET-MAD (120 atoms): 1,114 s on 16 vCPUs (AMD EPYC).", "a search for a step's saddles with the learned potential PET-MAD, 2 runs (120 to 174 atoms): 826 to 1,676 s each on 16 vCPUs (AMD EPYC, Intel Xeon).", "a search for a fragment's poses among spectators with the learned potential PET-MAD (174 atoms): 2,910 s on 16 vCPUs (AMD EPYC).", "rev-vdW-DF2 search for a saddle and its ends in our DFT code, with the learned potential PET-MAD choosing the steps (174 atoms): 1,393 s on 16 vCPUs (Intel Xeon).", "r²SCAN+rVV10 single point on a slab in our DFT code, with a search for lower electronic states, 2 runs (164 to 174 atoms): 374 to 453 s each on 16 vCPUs (Intel Xeon).", "optB88-vdW single point on a slab in our DFT code, with a search for lower electronic states, 2 runs (164 to 174 atoms): 101 to 138 s each on 16 vCPUs (Intel Xeon).", "RPBE single point on a slab in our DFT code, with a search for lower electronic states, 2 runs (164 to 174 atoms): 65 to 102 s each on 16 vCPUs (AMD EPYC, Intel Xeon).", "rev-vdW-DF2 force constants of an adsorbate by finite differences in our DFT code, 2 runs (174 atoms): 812 to 838 s each on 16 vCPUs (AMD EPYC)."]}